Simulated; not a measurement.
{"title": "A matched pair for the selective deposition of Ru: RuO₄, with no inhibitor, on oxidised Ru and on SiO₂", "precursor": "RuO₄ [ruthenium tetroxide]", "co-reactant": "H₂ [hydrogen]", "series": ["Selective deposition: RuO₄ [ruthenium tetroxide], with no inhibitor, on two surfaces. The first is each member in turn, and the second is amorphous SiO₂ with 4.1 OH per nm²", "Selective deposition: each precursor, with no inhibitor, on two surfaces. The first is a disordered RuO₂ layer on Ru(0001), with 3.8 OH per nm² (a model of ruthenium's native oxide), and the second is amorphous SiO₂ with 4.1 OH per nm²"], "method": "Plane-wave PAW DFT, on periodic slabs. Learned potentials quenched any glass and proposed the poses and paths, and r²SCAN+rVV10 refined the lowest, so it gives the structures, bond lengths and charges. The other functionals' energies are single points on those structures, with hybrids only where the slab has a gap. A lower pose or path may exist, and only a few sorts of first reaction were searched.", "known_errors": "Such calculations failed our test of whether they predict a measured selectivity. A kinetic rule, which we fixed beforehand, turned their energies into a call of growth on one surface, on the other, or with no selectivity. It was right for 22 of 50 published cases (44%), where always saying “no selectivity” is right for 25. Of the 25 selective cases it got 6 and had 3 backwards, and it called 9 of the other 25 selective. Where all the functionals agreed it was right for 19 of 38. On 24 further cases it got 11, as does that same guess. This tests the slabs, the energies and that rule together, and says nothing of any one energy's accuracy. The simpler comparisons of rates that are given here weren't tested themselves, and neither they nor the methods' agreement should be read as a forecast of whether or where a film grows. Each surface is one small, ideal patch, which is taken to stay as it is. A rate is that of the most reactive site that was found, however scarce, so a face with few such sites can seem as reactive as one with many. Steps, grain boundaries, dirt, later reactions, the precursor's decomposition in the gas and the growth of nuclei are left out, so a ratio of first steps' rates isn't a film's selectivity. This method's transition states missed our check against measurements: r²SCAN+rVV10 put 18 of 19, mostly of small molecules on silicon and metals, lower against the gas than experiments do, and was off by 0.38 eV on average (76% of their mean size, or 3.7 decades in a rate at 250 °C), and rev-vdW-DF2 by 0.30 eV (59%). A second check judged r²SCAN+rVV10's mean errors by pass marks that we fixed beforehand. Its measurements are mostly of small molecules, and its desorptions mostly of weakly bound ones, near 200 K. The 55 free-energy barriers to desorption from metals were 22% off, mostly too high, which passes, but is no better than guessing one value for all (rev-vdW-DF2 was 30% off, mostly too low, and misses). Without Au and Ag r²SCAN+rVV10's error is 32%, which would miss. The 31 on bare oxides and graphite were 18% off, which passes (rev-vdW-DF2 was 29% off, and misses). The 20 prefactors of desorption were 1.5 decades off, mostly too high, which only just passes, but is no better than guessing one value for all. The 16 free-energy barriers to a first reaction on metals were 26% off, mostly too low, which misses (rev-vdW-DF2 was 26% off, mostly too low, and misses). The 14 free-energy barriers to a layer's decomposition on metals were 51% off, mostly too high, which misses, and is no better than guessing one value for all (rev-vdW-DF2 was 50% off, and misses). The worst was four times too high, in a perfect layer that left its fragments no free site, and 3 more layers gave no value. The 10 chances that a precursor reacts at a collision were 4.2 decades off, too high in 8, which misses, and is no better than guessing one value for all (rev-vdW-DF2 was 4.0 decades off, too high in 8, and misses). About half of those references are our estimates from the dose that saturates a face, whereas the calculation is for its best site. The 12 chances that H₂ or CH₄ reacts at a collision with a metal were 1.6 decades off, too high in 12, which passes (rev-vdW-DF2 was 1.0 decades off, too high in 10, and passes). The 43 full layers' densities were 27% off, which misses. On metals the outcome was right for 42 of 43 molecules that react on heating, and 18 of 27 that leave whole, which misses. Another 5 of its slowest cases hadn't ended. No rate was checked for a precursor of Mo, Ru or Hf, on a native oxide, or for any precursor on a layer. The SiO₂ slab isn't in its lowest form. The values here count from the slab as it was prepared, unless they say otherwise.", "definitions": "Energies are electronic ones, in eV, with no zero-point term. A binding energy, a top and a reaction energy count from the surface and the molecule apart, and are negative where they lie lower. A reaction's top is its highest saddle, or what stands in for one, and its products may lie higher still. Its barrier is that top above the whole molecule's bound state, as it's given. No barrier was searched between that state and the gas or a path's start, so the desorption barrier is taken as the binding's size. A reaction's values are those of the site where its path was followed, and its product may lie lower at another. A table of the fastest reaction's rates takes each method's own fastest at each temperature. A star marks what is bound to the surface, and ·H a molecule or ligand that has taken up a hydrogen.", "rates": {"about": "Rates are by transition-state theory, from each named method's energies on r²SCAN+rVV10's structures, with a value for each temperature. The spread is the range of the methods' logarithms. rev-vdW-DF2 and optB88-vdW are close kin, so their agreement shows little. Gases are ideal, with their translation, rigid rotation, symmetry number and spin. Calculated vibrations are r²SCAN+rVV10's harmonic ones, of the whole molecule and of the surface's light atoms that it engages. A small imaginary one counts as real, and any under 50 cm⁻¹ is raised to that. Estimated vibrations come from a rule of ours, which turns a gas's rigid motions into soft vibrations and is fitted to calculated ones, so their prefactors are only typical ones. On 919 calculated states, most of them outside that fit, it misses the free energy's thermal part by 12% on average (about 13-fold in a rate at 280 °C), and by far more with bulky ligands, so it's shifted to match a like calculated state where there is one. Where H₂ meets a precursor's fragment, the estimate for a top or an added product is instead the median of the like calculated ones, which misses those by 7% on average. Every site is taken to cover 0.2 nm², to match the calculated one, to ignore its neighbours and to trap each molecule that strikes it while it's empty. Desorption follows from that by detailed balance. “At once” marks a constant over kT/h, about 10¹³ s⁻¹, where this theory fails and no spread is given. A reaction's rate is how fast an unreacted site is converted for good, if that were its only reaction. A product can fall back until its by-product leaves, or until a further step uses it up, which is assumed to take a second. Only the time that a site spends unreacted is counted, so a rate can exceed that step's. The rate includes the wait for a molecule, so it can't exceed the collisions, and methods that all reach that limit may still differ on the barrier. Tunnelling, other conformers and a weakly bound molecule's free gliding are left out, so the spread isn't the whole error. These are single steps on an ideal face, and not rates of growth.", "celsius": [150, 250, 350], "pressures_Pa": {"precursor": 10, "co-reactant": 100}}, "surfaces": {"oxidised Ru": {"is": "a disordered RuO₂ layer on Ru(0001), with 3.8 OH per nm² (a model of ruthenium's native oxide)", "note": "This is one patch of 1.6 nm², whose sites differ from each other and from other patches', and it has many forms of much the same energy. Its thickness and oxygen content were set, and not calculated. In r²SCAN+rVV10 some of its Ru have weak moments, which weren't checked against a measurement.", "work_function_eV": {"r²SCAN+rVV10": 5.54}}, "SiO₂": {"is": "amorphous SiO₂ with 4.1 OH per nm²", "note": "This is one patch of 1.5 nm² of one glass, whose sites differ from each other and from other patches'. It has strained small rings, and hollows about 5 Å deep.", "slab's_band_edges_from_the_vacuum_eV": {"r²SCAN+rVV10": {"highest_filled": -8.15, "lowest_empty": -1.93}, "HSE06-D3(BJ)": {"highest_filled": -9.09, "lowest_empty": -1.75}}}}, "precursor_on_the_clean_surfaces": {"oxidised Ru": {"cell": "1.57 nm², 132 atoms before the gas, 1×1 k-points and 540 eV", "doubts": ["Some of these results are doubtful; see the notes after them."], "whole_molecule": {"held_by": "3 bonds between its O and the face's Ru, 1 bond between its Ru and the face's O and 2 hydrogen bonds between its O and the face's H", "shortest_distances_Å": {"its O to the face's Ru": 1.9, "its Ru to the face's O": 2.0, "its O to the face's H": 2.14}, "its_most_stretched_bond": "Ru–O, by 11%", "bader_charge_of_the_bound_molecule_e": -0.79, "binding_energy_eV": {"r²SCAN+rVV10": -2.51, "rev-vdW-DF2": -1.7, "optB88-vdW": -1.82, "spread": "0.81 eV (32%)"}, "vibrations": "calculated", "desorption": {"log10_prefactor_per_second_at_250_C": 18.0, "log10_rate_constant_per_second": {"r²SCAN+rVV10": [-10.8, -5.3, -1.6], "rev-vdW-DF2": [-1.2, 2.5, 5.0], "optB88-vdW": [-2.6, 1.3, 4.0], "spread": [9.6, 7.8, 6.6]}}}, "fastest_reaction_by_r²SCAN+rVV10_at_250_C": {"equation": "O–H* + RuO₄ → O–RuO₃(OH)*", "doubts": ["Some of these results are doubtful; see the notes after them."], "sort": "addition of the face's O–H to its oxo ligand", "lengths_at_its_top_Å": {"O–H, parting": 1.24, "H–O, forming": 1.21, "Ru–O, forming": 1.92}, "bader_charge_of_the_gas's_atoms_at_its_end_e": -1.15, "barrier_eV": {"r²SCAN+rVV10": 0.71, "rev-vdW-DF2": 0.68, "optB88-vdW": 0.72, "spread": "0.04 eV (6%)"}, "top_eV": {"r²SCAN+rVV10": -1.8, "rev-vdW-DF2": -1.02, "optB88-vdW": -1.1, "spread": "0.78 eV (43%)"}, "reaction_energy_eV": {"r²SCAN+rVV10": -3.05, "rev-vdW-DF2": -2.04, "optB88-vdW": -2.23, "spread": "1.01 eV (33%)"}, "vibrations": "calculated", "log10_prefactor_per_second_at_250_C": 13.1, "notes_on_the_results": {"doubts": ["Its reaction energy is that of a lower form of the product, to which no way was calculated."]}}, "log10_rate_of_the_fastest_reaction_per_site_per_second": {"r²SCAN+rVV10": [4.3, 4.1, 3.7], "rev-vdW-DF2": [3.5, 2.7, 1.4], "optB88-vdW": [4.0, 3.4, 2.5], "spread": [0.8, 1.4, 2.3]}, "other_reactions": [{"equation": "RuO₄ → RuO₃* + O*", "r²SCAN+rVV10": {"top_eV": -1.69, "reaction_energy_eV": -1.85}, "notes_on_the_results": {"doubts": ["At 250 °C its product mostly falls back."]}}, {"equation": "O–H* + RuO₄ → O* and (RuO₄·H)*", "doubts": ["Some of these results are doubtful; see the notes after them."], "r²SCAN+rVV10": {"top_eV": -1.5, "reaction_energy_eV": -1.87}, "notes_on_the_results": {"doubts": ["At 250 °C its product mostly falls back.", "Its reaction energy is that of a lower form of the product, to which no way was calculated."]}}], "notes_on_the_results": {"doubts": ["The face has rearranged under the bound molecule, in that 2 of its Ru–O bonds parted. The binding includes that, and no barrier to it was searched for.", "The single point of the bound molecule has a force of 0.11 eV/Å, where the run that made its structure had 0.02.", "The program warned of the electronic state or energy of the bound molecule (lower energy magnetic state, misaligned moment)."]}}, "SiO₂": {"cell": "1.45 nm², 101 atoms before the gas, 1×1 k-points and 540 eV", "whole_molecule": {"held_by": "no bond or hydrogen bond, going by distances", "shortest_distances_Å": {"its Ru to the face's O": 3.24}, "bader_charge_of_the_bound_molecule_e": -0.02, "binding_energy_eV": {"r²SCAN+rVV10": -0.64, "rev-vdW-DF2": -0.49, "optB88-vdW": -0.7, "HSE06-D3(BJ)": -0.7, "ωB97M-V": -0.62, "spread": "0.21 eV (33%)"}, "vibrations": "calculated", "desorption": {"log10_prefactor_per_second_at_250_C": 15.2, "log10_rate_constant_per_second": {"r²SCAN+rVV10": [8.9, 10.1, 10.9], "rev-vdW-DF2": [10.6, 11.5, 12.1], "optB88-vdW": [8.2, 9.5, 10.4], "HSE06-D3(BJ)": [8.2, 9.6, 10.5], "ωB97M-V": [9.1, 10.3, 11.1], "spread": [2.4, 2.0, 1.7]}}}, "fastest_reaction_by_r²SCAN+rVV10_at_250_C": {"equation": "O–H* + RuO₄ → O–RuO₃(OH)*", "doubts": ["Some of these results are doubtful; see the notes after them."], "sort": "addition of the face's O–H to its oxo ligand", "lengths_at_its_top_Å": {"O–H, parting": 1.39, "H–O, forming": 1.07, "Ru–O, forming": 2.22}, "bader_charge_of_the_gas's_atoms_at_its_end_e": -0.1, "barrier_eV": {"r²SCAN+rVV10": 1.28, "rev-vdW-DF2": 1.2, "optB88-vdW": 1.24, "HSE06-D3(BJ)": 1.5, "ωB97M-V": 1.59, "spread": "0.39 eV (30%)"}, "top_eV": {"r²SCAN+rVV10": 0.64, "rev-vdW-DF2": 0.71, "optB88-vdW": 0.53, "HSE06-D3(BJ)": 0.81, "ωB97M-V": 0.97, "spread": "0.44 eV (69%)"}, "reaction_energy_eV": {"r²SCAN+rVV10": 0.51, "rev-vdW-DF2": 0.62, "optB88-vdW": 0.41, "HSE06-D3(BJ)": 0.64, "ωB97M-V": 0.67, "spread": "0.26 eV (51%)"}, "vibrations": "calculated", "log10_prefactor_per_second_at_250_C": 11.0, "notes_on_the_results": {"doubts": ["By r²SCAN+rVV10 at 250 °C its product mostly falls back, so its rate rests on the assumed further step, and would be higher if that is quicker."]}}, "log10_rate_of_the_fastest_reaction_per_site_per_second": {"r²SCAN+rVV10": [-19.1, -17.8, -16.9], "rev-vdW-DF2": [-20.4, -18.8, -17.7], "optB88-vdW": [-17.9, -16.8, -16.0], "HSE06-D3(BJ)": [-20.7, -19.1, -17.9], "ωB97M-V": [-21.1, -19.4, -18.2], "spread": [3.2, 2.6, 2.2]}}}, "co_reactant_on_the_clean_surface": {"oxidised Ru": {"cell": "1.57 nm², 132 atoms before the gas, 1×1 k-points and 540 eV", "whole_molecule": {"held_by": "no bond or hydrogen bond, going by distances", "shortest_distances_Å": {"its H to the face's Ru": 1.98}, "its_most_stretched_bond": "H–H, by 6%", "bader_charge_of_the_bound_molecule_e": 0.08, "binding_energy_eV": {"r²SCAN+rVV10": -0.27, "rev-vdW-DF2": -0.15, "optB88-vdW": -0.15, "spread": "0.12 eV (44%)"}, "vibrations": "calculated", "desorption": {"log10_rate_constant_per_second": {"r²SCAN+rVV10": ["at once", "at once", "at once"], "rev-vdW-DF2": ["at once", "at once", "at once"], "optB88-vdW": ["at once", "at once", "at once"]}}}, "fastest_reaction_by_r²SCAN+rVV10_at_250_C": {"equation": "OH* + H₂ → H* + H₂O", "sort": "condensation of its H–H with the face's O–H group", "lengths_at_its_top_Å": {"H–H, parting": 0.86, "H–O, forming": 1.56, "Ru–H, forming": 1.87}, "barrier_eV": {"r²SCAN+rVV10": 0.54, "rev-vdW-DF2": 0.55, "optB88-vdW": 0.61, "spread": "0.07 eV (13%)"}, "top_eV": {"r²SCAN+rVV10": 0.27, "rev-vdW-DF2": 0.4, "optB88-vdW": 0.46, "spread": "0.19 eV (70%)"}, "reaction_energy_with_the_by_product_in_the_gas_eV": {"r²SCAN+rVV10": 0.39, "rev-vdW-DF2": 0.43, "optB88-vdW": 0.5, "spread": "0.11 eV (28%)"}, "desorption_barrier_of_the_by_product_eV": {"r²SCAN+rVV10": 1.27, "rev-vdW-DF2": 1.13, "optB88-vdW": 1.16, "spread": "0.14 eV (11%)"}, "vibrations": "calculated", "log10_prefactor_per_second_at_250_C": 12.2}, "log10_rate_of_the_fastest_reaction_per_site_per_second": {"r²SCAN+rVV10": [-0.8, 0.0, 0.5], "rev-vdW-DF2": [-2.4, -1.3, -0.6], "optB88-vdW": [-3.0, -1.8, -1.0], "spread": [2.2, 1.8, 1.5]}, "other_reactions": [{"equation": "H₂ → H* + H*", "r²SCAN+rVV10": {"top_eV": -0.2, "reaction_energy_eV": -0.72}, "notes_on_the_results": {"doubts": ["At 250 °C its product mostly falls back."]}}]}}, "co_reactant_on_what_the_precursor_leaves_at_250_C": {"oxidised Ru": {"the_fragment": "It's the product of O–H* + RuO₄ → O–RuO₃(OH)*. The fragment is taken as given. By r²SCAN+rVV10 at 250 °C and 10 Pa it forms at 10^4.3 s⁻¹ for each site, and falls back at 10^2.5 s⁻¹. ·H₂ marks a ligand that has taken up two hydrogens. An atom that is called the face's may be the fragment's.", "cell": "1.57 nm², 137 atoms before the gas, 1×1 k-points and 540 eV", "whole_molecule": {"held_by": "no bond or hydrogen bond, going by distances", "shortest_distances_Å": {"its H to the face's Ru": 1.97}, "its_most_stretched_bond": "H–H, by 6%", "bader_charge_of_the_bound_molecule_e": 0.07, "binding_energy_eV": {"r²SCAN+rVV10": -0.14, "rev-vdW-DF2": 0.02, "optB88-vdW": 0.01, "spread": "0.16 eV (114%)"}, "vibrations": "calculated", "desorption": {"log10_rate_constant_per_second": {"r²SCAN+rVV10": ["at once", "at once", "at once"], "rev-vdW-DF2": ["at once", "at once", "at once"], "optB88-vdW": ["at once", "at once", "at once"]}}}, "fastest_reaction_by_r²SCAN+rVV10_at_250_C": {"equation": "RuO₃(OH)* + H₂ → (RuO₃(OH)·H₂)*, with its H–H bond parted", "doubts": ["Some of these results are doubtful; see the notes after them."], "sort": "addition of its H–H to the fragment's oxygen", "lengths_at_its_top_Å": {"H–H, parting": 0.91, "H–O, forming": 1.5}, "bader_charge_of_the_gas's_atoms_at_its_end_e": 1.18, "barrier_eV": {"r²SCAN+rVV10": 0.99, "rev-vdW-DF2": 0.87, "optB88-vdW": 0.92, "spread": "0.12 eV (12%)"}, "top_eV": {"r²SCAN+rVV10": 0.85, "rev-vdW-DF2": 0.89, "optB88-vdW": 0.93, "spread": "0.08 eV (9%)"}, "reaction_energy_eV": {"r²SCAN+rVV10": -2.09, "rev-vdW-DF2": -1.69, "optB88-vdW": -1.66, "spread": "0.43 eV (21%)"}, "vibrations": "calculated", "log10_prefactor_per_second_at_250_C": 12.5, "notes_on_the_results": {"doubts": ["Bonds changed as its surface was relaxed, so that may differ from its description."]}}, "log10_rate_of_the_fastest_reaction_per_site_per_second": {"r²SCAN+rVV10": [-6.8, -4.8, -3.5], "rev-vdW-DF2": [-7.2, -5.2, -3.8], "optB88-vdW": [-7.7, -5.6, -4.1], "spread": [0.9, 0.8, 0.6]}, "other_reactions": [{"equation": "RuO₃(OH)* + H₂ → RuHO₂(OH)₂*", "doubts": ["Some of these results are doubtful; see the notes after them."], "r²SCAN+rVV10": {"top_eV": 1.01, "reaction_energy_eV": -0.43}, "notes_on_the_results": {"doubts": ["At 250 °C its product mostly falls back.", "Bonds changed as its surface was relaxed, so that may differ from its description."]}}]}}, "comparison": {"about": "These are calculated steps on ideal slabs, and no forecast of whether or where a film grows, even where the methods agree. A rule that we built on such steps called 22 of 50 published cases of selective deposition rightly (44%), where always saying “no selectivity” gets 25. What follows comes from the same states as the rates above. The precursor's uptake is how often an empty site gains it for at least a second. Where the bound molecule stays that long, every collision is assumed to count, less any that a calculated saddle before that state turns back. Otherwise it's the collisions times the chance of its likeliest reaction that leaves its central atom there. It has a range where a product can fall back or carry that atom off, or where the whole molecule, if it ignored its neighbours, would fill most sites but leaves within a second, as the further step that uses that state up takes a second or no time. Where r²SCAN+rVV10 has a by-product leave within that second, its calculated exit is the further step, and gives no range.", "log10_of_the_precursor's_uptake_on_oxidised Ru_over_that_on_SiO₂": {"r²SCAN+rVV10": ["11.3 to 23.4", "10.0 to 22.0", "9.1 to 21.1"], "rev-vdW-DF2": ["12.2 to 24.7", "10.5 to 22.9", "6.9 to 21.9"], "optB88-vdW": ["10.1 to 22.2", "9.0 to 21.1", "6.9 to 20.3"], "spread": [2.5, 1.8, 2.2]}, "at_250_C": "By r²SCAN+rVV10, on oxidised Ru the precursor binds by 2.5 eV and stays, and is assumed to be taken up at every collision, which is an upper limit, as any barrier on its way in is left out. On oxidised Ru the face has to rearrange to reach its bound state. On SiO₂ the precursor is taken up by reacting (O–H* + RuO₄ → O–RuO₃(OH)*), at under 10^-10 s⁻¹, or at about 10^-6 s⁻¹ if that product, which can fall back, is used up at once. Its calculated uptake is at least tenfold faster on oxidised Ru by all 3 methods."}, "run_times": {"about": "Measured hours of all the calculations that this pair draws on, most of which other records share. A card is a GPU.", "programs": ["dft", "dft", "PET-MAD-S 1.6.0", "PET-OMat-S 1.0.0", "dft-python", "simple-dftd3 1.7"], "r²SCAN+rVV10": {"core_hours": 1775.21, "card_hours": 1.51}, "rev-vdW-DF2": {"core_hours": 138.53}, "optB88-vdW": {"core_hours": 143.52}, "HSE06-D3(BJ)": {"core_hours": 0.04, "card_hours": 0.03}, "ωB97M-V": {"core_hours": 0.08, "card_hours": 0.05}, "searches, and other runs": {"core_hours": 582.16, "card_hours": 0.05}}}